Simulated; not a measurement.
{"formula": "AgTa4S8", "space_group": "Pm", "property": "orbital make-up of the electronic states", "method": {"name": "r²SCAN+rVV10, with Löwdin's projections of the states", "program": "our DFT code", "known_error": "In our tests on 61 crystals, our DFT code and VASP agreed within 0.05 eV on a centre and 1 point on a share nine times in ten, but another choice of orbitals often changes a share by 10 to 60% of itself, and typically moves a centre by 0.1 eV, or by 0.3 for an early metal's d and 0.7 for a metal's p."}, "notes": ["Our DFT code projects the states on free atoms' orbitals, made orthogonal by Löwdin's method, and our own script averages over energy, so counts and shares are approximate.", "A shell's centre is the mean energy of the middle 80% of its filled states, over all its element's atoms, and its marks are the means around their 10% and 90% points. Its count includes its share of the bonds, so a formally empty shell has one too.", "Energies are from the Fermi level, and states are counted down to −12 eV, or −17 for Ta 5d and S 3p. A shell may have gaps between its marks, so its centre is a mean and needn't be a level. Weight in a distant band can pull a mark far out, and the centre too.", "Densities of states are of both spins, and are converged to about 5%, except beside narrow peaks and in dips. Those at the Fermi level are averaged over about 0.1 eV, so beside a steep edge they take in its tail.", "The rest of the states lies in shells that aren't named, such as most elements' outer s, or in no orbital, as between the atoms. Most metals' empty p shells aren't projected on, so their neighbours' counts and shares take in part of that weight.", "These states are calculated without spin–orbit coupling, which would split Ta 5d."], "caution": "The crystal's structure or ground state is in some doubt; see the notes after the results.", "values": {"filled_shells": {"Ag 4d": {"electrons_per_atom": 9.8, "centre_eV": -4.06, "lower_mark_eV": -5.7, "upper_mark_eV": -2.4}, "Ta 5d": {"electrons_per_atom": 3.9, "centre_eV": null, "lower_mark_eV": null, "upper_mark_eV": -0.3}, "S 3p": {"electrons_per_atom": 4.5, "centre_eV": -3.63, "lower_mark_eV": -5.9, "upper_mark_eV": -1.6}}, "states_at_the_fermi_level_per_eV_per_atom": 0.37, "mean_states_per_eV_per_atom_in_ranges_from_the_fermi_level": {"−1.5 to 0 eV": 0.36, "−0.3 to 0 eV": 0.53, "0 to 0.3 eV": 0.31, "0 to 1.5 eV": 0.15}, "shares_at_the_fermi_level_percent": {"Ta 5d": 72, "S 3p": 21, "Ag 4d": 1, "the rest": 6}, "states_at_the_fermi_level_per_eV_per_atom_of_its_element": {"Ag 4d": 0.05, "Ta 5d": 0.88, "S 3p": 0.13}}, "structure": {"cell": {"a": 5.783, "b": 3.341, "c": 13.297, "beta": 98.13}, "sites": [["Ag", "1a", 0, 0, 0], ["Ta", "1a", 0.0888, 0, 0.2492], ["Ta", "1a", 0.2391, 0, 0.7053], ["Ta", "1b", 0.5671, 0.5, 0.2495], ["Ta", "1b", 0.7098, 0.5, 0.7042], ["S", "1a", 0.3805, 0, 0.1279], ["S", "1a", 0.4508, 0, 0.3677], ["S", "1a", 0.8591, 0, 0.5924], ["S", "1a", 0.9303, 0, 0.8192], ["S", "1b", 0.3494, 0.5, 0.5859], ["S", "1b", 0.4296, 0.5, 0.827], ["S", "1b", 0.8663, 0.5, 0.1327], ["S", "1b", 0.9458, 0.5, 0.3628]], "relaxed_in": "r²SCAN+rVV10", "starting_structure": "a calculated one from the Materials Project"}, "ground_state": {"method": "r²SCAN+rVV10", "program": "our DFT code", "energy_above_hull_meV_per_atom": 7, "magnetic_order": "none"}, "notes_on_the_results": {"notes": ["Part of Ta 5d lies far down, among the s bands, which pull its lower mark down to −9.8 eV, and can pull its centre too, which comes out at −3.36 eV, so neither is given as a value.", "Within 1.5 eV of the Fermi level the density of states, per eV and atom and averaged over about 0.1 eV, is highest (0.76) at −0.35 eV. It stays above half of that from −0.62 to −0.03 eV. Within 1.5 eV of the Fermi level it is lowest (0.006) at the upper end of that range.", "The remaining notes are on the crystal's structure and ground state.", "The crystal lies 7 meV per atom above another structure of this formula, one built by analogy with a form of MnTa₄S₈, in space group P6_3/mmc."]}, "run_times": {"this_property": ["Our DFT code, r²SCAN+rVV10 single point with density of states (13 atoms, 198 k-points, 1,200-point k-mesh for the density of states): 78 s on 16 vCPUs (AMD EPYC)."]}}